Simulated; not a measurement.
{"formula": "BaSrH2Cl2", "space_group": "P4mm", "property": "effective masses", "method": {"name": "r²SCAN without spin–orbit coupling or phonons, as the bare bands' conductivity masses, averaged over each edge's carriers at 300 K", "program": "The DFT code and BoltzTraP2 26.3.1", "known_error": "We have no test on bands as narrow as its holes', whose masses depend strongly on the functional, and whose real carriers often hop as small polarons, while in our tests the electrons' masses of 12 semiconductors were 8% off HSE06's."}, "notes": ["A carrier's mass is the harmonic mean over directions.", "The distance to the next band is the least at one k-point, among the states within 0.1 eV of the edge.", "The remaining notes are on the crystal's structure and ground state.", "The gap in r²SCAN is typically 20 to 30% too narrow, by our tests."], "values": {"electron_mass_mₑ": 0.57, "electron_masses_by_direction_mₑ": {"in the ab plane": 0.5, "along c": 0.83}, "electron_density_of_states_mass_mₑ": 0.58, "effective_density_of_conduction_states_at_300_K_per_cm3": 1.1e+19, "conduction_bottom_at": "Z", "distance_to_the_next_conduction_band_eV": 0.95, "hole_mass_mₑ": 5.6, "hole_masses_by_direction_mₑ": {"in the ab plane": 10, "along c": 3.0}, "hole_density_of_states_mass_mₑ": 8.8, "effective_density_of_valence_states_at_300_K_per_cm3": 6.6e+20, "valence_top_at": "Z", "distance_to_the_next_valence_band_eV": 0.0}, "structure": {"cell": {"a": 4.257, "c": 7.116}, "sites": [["Ba", "1a", 0, 0, 0], ["Sr", "1b", 0.5, 0.5, 0.4108], ["H", "2c", 0.5, 0, 0.2156], ["Cl", "1a", 0, 0, 0.546], ["Cl", "1b", 0.5, 0.5, 0.8445]], "relaxed_in": "r²SCAN", "starting_structure": "a calculated one from the Open Quantum Materials Database"}, "ground_state": {"method": "r²SCAN", "program": "dft", "energy_above_hull_meV_per_atom": 13, "magnetic_order": "none"}, "run_times": {"this_property": ["r²SCAN single point with band energies, 5 runs (6 atoms, 64 k-points): from 5 s (bands at 1 k-point) to 21 s (bands at 231 k-points) on 4 vCPUs (Intel Xeon), summing to 55 s.", "r²SCAN single point with band energies, 2 runs (6 atoms, 64 k-points, bands at 320 k-points): 8 to 11 s each on 16 vCPUs (Intel Xeon).", "BoltzTraP2, band interpolation and Boltzmann transport (6 atoms, 3 bands, 389 irreducible k-points): 20 s on 4 vCPUs (AMD EPYC).", "Together these used 10 vCPU-minutes."]}}